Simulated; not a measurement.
{"material": "amorphous SiO₂/largely crystalline HfO₂ with an oxide layer of 75% Sc and 25% La", "family": "dipole layers between amorphous silica and largely crystalline hafnia", "design": {"dopant": "La", "codopant": "Sc", "share": 75}, "added_cations_1e14_per_cm2": {"La": 1.81, "Sc": 5.44}, "method": "Learned potentials made this structure. NEP89 quenched the two films, and PET-MAD relaxed them, and then, with every mass set to 25 u, melted the middle of the stack at 5000 K, held it at 3200 K for 4.5 ps, cooled it to 1400 K in 9 ps and then to 100 K, and relaxed it. r²SCAN at 500 eV (PAW, Γ point, dipole correction) then relaxed it for up to 12 steps, towards 0.12 eV/Å. Atoms tagged 0 stayed where the potentials put them, and those tagged 2 moved as one body. The undoped stacks' and crystalline oxides' values were calculated beforehand in the DFT code, with the same PAW files. A threshold shift is the vacuum step of a blank, which is the same stack with a layer of HfO₂, less this stack's.", "check_against_measurements": "This method missed its check: for six elements, differences between mean shifts were 0.32 V off, where 0.25 was allowed and predicting no change gives 0.44. That supports a large change's direction, and not its size. The other quantities are unchecked. Measured with Sc alone, in other stacks: −0.05 V for a whole film of its oxide, with fixed charge taken out (Adachi et al., ECS Transactions 11(4), 157, 2007).", "limits": "There is no silicon channel, gate metal or fixed charge, and the layer was put at the interface by hand. The potentials have no explicit long-range electrostatics. PET-MAD's energies favour large dipoles more than r²SCAN's do, so it probably exaggerates differences between layers. The slab's free faces can set its gap. The melt's height is fixed by an assumed volume for each oxide, which the added thickness mostly repeats.", "note": "This is one small glass. Its step scatters from glass to glass by 0.6 to 1.2 V, depending on the layer, so only the mean of many is a prediction. A state's shares are as the DFT code divides it among the atoms, and another division would give other shares.", "zero_of_the_shifts": "The blank only adds HfO₂ to HfO₂, which should shift nothing, yet its vacuum step lies 0.26 ± 0.05 V from that of the stack with no layer, for an unknown cause. So the zero of these shifts is unsure by about that much, and those from the blank were mostly more negative than the measured ones.", "threshold_shift_of_all_cells_V": {"mean": -0.344, "standard_error": 0.061, "cells": 128, "mean_from_the_stack_with_no_layer": -0.079}, "r2SCAN": {"vacuum_step_hafnia_less_silica_eV": 0.182, "slab_gap_eV": 3.579, "highest_filled_state_shares": {"Si": 0.0, "O": 0.95, "Hf": 0.05, "Sc": 0.0, "La": 0.0}, "lowest_empty_state_shares": {"Si": 0.02, "O": 0.24, "Hf": 0.04, "Sc": 0.07, "La": 0.62}, "threshold_shift_V": -1.033, "largest_force_left_eV_per_angstrom": 0.082, "dopants": {"La": {"effective_coordination_number": 4.59, "oxygen_bond_angstrom": 2.431, "share_of_its_oxygens_on_Si": 0.4, "share_of_its_oxygens_on_Hf": 0.5}, "Sc": {"effective_coordination_number": 4.85, "oxygen_bond_angstrom": 2.073, "share_of_its_oxygens_on_Si": 0.56, "share_of_its_oxygens_on_Hf": 0.56}}, "Si_O_Si_bridges": 41, "oxygens_on_one_Si": 14, "O_O_bonds": 0}, "structure_from_the_learned_potentials": {"cell_angstrom": [10.5, 10.5, 29.0], "elements": "Si O Si O O O O O O Si O O O O Si Si O Si O Si O O O O Si O Si Si O O Si O O Si Si Si O O O Si O Si O O O Si Si Si Si O O O O O O O O O O O Si Si O O Si O O Si O O O O O O O Hf Hf O O Hf O O O Hf O O Hf O Hf O O Hf O Hf O O Hf Hf O O Hf O O Hf O O O O Hf Hf Hf O O O O O Hf O Hf O O O O O O O O Hf Hf O O O Hf Hf Hf O O O O O O Hf Hf O Sc Sc Sc La O La O O O O Sc O O O O O Sc Sc O O", "tags": "00010100001101010001111001111001111101100101001000011001000111011110001111212111112121212121211111221211212122221112212222211211122122121222122211111111111111111111", "positions_angstrom": [[9.522, 5.212, 6.47], [1.116, 10.161, 7.681], [8.882, 2.516, 6.463], [1.548, 8.367, 9.574], [2.77, 6.05, 5.638], [7.85, 3.476, 12.591], [8.828, 3.955, 5.686], [6.67, 3.954, 9.036], [2.35, 8.626, 5.756], [1.227, 9.735, 6.091], [1.18, 7.218, 15.638], [9.406, 5.536, 12.618], [7.623, 1.512, 6.196], [4.174, 8.375, 10.026], [9.323, 7.994, 6.41], [3.325, 4.43, 9.229], [2.025, 3.406, 5.375], [4.542, 7.228, 8.921], [2.175, 1.933, 7.426], [2.796, 9.261, 10.122], [8.485, 1.211, 10.744], [0.85, 1.739, 9.721], [2.194, 2.15, 12.1], [5.944, 7.46, 8.102], [6.15, 8.318, 6.722], [5.916, 9.043, 14.394], [0.843, 5.764, 16.306], [10.455, 8.114, 9.446], [2.901, 0.186, 9.366], [8.635, 5.38, 7.838], [1.447, 2.0, 5.969], [6.967, 9.929, 10.619], [5.98, 2.029, 10.909], [5.445, 7.425, 14.239], [9.086, 4.091, 11.804], [1.301, 2.787, 10.914], [1.71, 0.561, 5.248], [4.229, 3.131, 9.47], [4.295, 7.034, 15.331], [3.375, 7.465, 6.206], [9.518, 6.581, 5.628], [6.995, 0.884, 11.42], [7.717, 8.217, 6.302], [4.206, 5.771, 9.592], [3.365, 7.484, 7.831], [2.111, 4.739, 6.351], [10.476, 6.786, 12.215], [8.258, 4.146, 8.813], [6.875, 0.624, 7.362], [3.033, 4.495, 7.647], [9.944, 7.774, 7.916], [9.09, 10.066, 16.249], [0.04, 3.335, 11.831], [5.924, 9.937, 6.814], [8.842, 2.826, 8.061], [9.672, 9.439, 9.964], [4.935, 7.755, 5.751], [0.576, 4.932, 6.85], [10.242, 9.147, 5.722], [10.167, 7.01, 10.616], [8.368, 10.334, 9.807], [5.747, 2.677, 9.439], [5.98, 1.523, 8.355], [10.152, 8.0, 13.203], [5.639, 0.128, 14.17], [8.884, 4.421, 10.249], [8.971, 7.318, 15.669], [1.67, 0.915, 8.578], [10.326, 1.927, 6.091], [8.086, 10.448, 8.208], [2.031, 4.103, 10.195], [1.522, 6.281, 12.484], [6.922, 0.514, 18.153], [10.272, 1.252, 17.959], [1.534, 4.641, 23.748], [3.911, 1.783, 15.901], [8.539, 6.086, 22.218], [6.721, 0.75, 13.017], [8.439, 8.109, 18.298], [8.846, 10.113, 18.251], [1.485, 6.507, 20.092], [1.253, 0.956, 20.13], [6.782, 2.251, 21.742], [10.311, 2.458, 19.652], [1.527, 2.198, 23.685], [6.597, 5.74, 17.599], [3.283, 3.494, 23.324], [5.828, 8.544, 17.621], [6.784, 3.5, 23.328], [6.736, 6.57, 14.734], [5.037, 9.892, 23.744], [3.46, 3.047, 19.169], [10.281, 7.493, 21.727], [1.666, 10.326, 18.544], [8.653, 0.868, 20.061], [3.21, 7.116, 17.575], [10.447, 8.813, 15.108], [6.879, 1.93, 19.646], [6.787, 10.22, 21.931], [8.54, 9.898, 23.742], [6.828, 5.14, 19.487], [3.287, 4.964, 21.932], [3.101, 1.288, 18.037], [7.245, 7.442, 16.826], [10.284, 10.22, 21.92], [1.454, 3.406, 19.273], [3.282, 2.243, 21.736], [1.284, 9.667, 16.648], [5.037, 0.835, 22.222], [10.287, 8.747, 23.31], [1.535, 0.832, 22.209], [10.276, 2.247, 21.73], [5.6, 3.526, 19.564], [4.734, 7.215, 12.818], [8.297, 3.424, 19.343], [8.535, 2.205, 23.694], [5.037, 6.083, 22.221], [10.448, 4.814, 15.285], [3.288, 8.746, 23.314], [6.797, 7.499, 21.736], [3.291, 7.492, 21.732], [3.289, 10.216, 21.924], [5.031, 4.644, 23.752], [5.069, 0.931, 19.977], [5.224, 6.29, 20.118], [1.536, 7.45, 23.68], [4.294, 3.255, 17.205], [4.92, 10.159, 18.269], [10.156, 7.121, 19.374], [8.547, 7.455, 23.692], [6.786, 4.971, 21.938], [3.274, 9.171, 19.084], [8.535, 0.839, 22.216], [1.536, 6.078, 22.214], [3.356, 6.948, 19.529], [5.03, 2.201, 23.698], [8.563, 6.071, 20.08], [5.042, 7.451, 23.69], [8.536, 4.649, 23.749], [10.286, 4.965, 21.928], [3.482, 5.012, 18.802], [6.792, 8.748, 23.32], [10.282, 3.495, 23.32], [1.538, 9.892, 23.735], [2.938, 8.471, 16.111], [2.121, 0.395, 13.362], [2.851, 7.809, 12.776], [10.102, 1.725, 15.644], [2.278, 8.991, 14.216], [2.381, 4.07, 13.828], [0.058, 9.117, 19.096], [2.529, 9.509, 11.699], [4.122, 0.547, 13.814], [2.072, 2.026, 15.026], [4.048, 5.35, 16.889], [5.996, 1.267, 15.308], [2.259, 4.92, 16.106], [4.119, 10.245, 16.415], [0.152, 6.031, 17.752], [0.194, 0.206, 14.14], [8.613, 5.492, 14.673], [6.528, 2.963, 14.156], [4.508, 3.445, 14.503], [7.919, 3.698, 15.249]]}, "structure_after_r2SCAN": {"cell_angstrom": [10.5, 10.5, 29.0], "elements": "Si O Si O O O O O O Si O O O O Si Si O Si O Si O O O O Si O Si Si O O Si O O Si Si Si O O O Si O Si O O O Si Si Si Si O O O O O O O O O O O Si Si O O Si O O Si O O O O O O O Hf Hf O O Hf O O O Hf O O Hf O Hf O O Hf O Hf O O Hf Hf O O Hf O O Hf O O O O Hf Hf Hf O O O O O Hf O Hf O O O O O O O O Hf Hf O O O Hf Hf Hf O O O O O O Hf Hf O Sc Sc Sc La O La O O O O Sc O O O O O Sc Sc O O", "tags": "00010100001101010001111001111001111101100101001000011001000111011110001111212111112121212121211111221211212122221112212222211211122122121222122211111111111111111111", "positions_angstrom": [[9.522, 5.212, 6.47], [1.116, 10.161, 7.681], [8.882, 2.516, 6.463], [1.593, 8.463, 9.532], [2.77, 6.05, 5.638], [7.994, 3.588, 12.528], [8.828, 3.955, 5.686], [6.67, 3.954, 9.036], [2.35, 8.626, 5.756], [1.227, 9.735, 6.091], [1.738, 7.123, 15.414], [9.766, 5.512, 12.548], [7.623, 1.512, 6.196], [4.203, 8.369, 10.024], [9.323, 7.994, 6.41], [3.336, 4.425, 9.223], [2.025, 3.406, 5.375], [4.542, 7.228, 8.921], [2.175, 1.933, 7.426], [2.858, 9.32, 10.072], [8.568, 1.23, 10.64], [0.881, 1.693, 9.744], [2.392, 2.17, 12.018], [5.944, 7.46, 8.102], [6.15, 8.318, 6.722], [6.366, 9.028, 14.272], [1.388, 5.705, 16.138], [10.519, 8.103, 9.427], [2.978, 0.216, 9.276], [8.635, 5.38, 7.838], [1.447, 2.0, 5.969], [7.01, 9.963, 10.623], [6.053, 2.044, 10.919], [5.938, 7.398, 14.061], [9.258, 4.124, 11.746], [1.392, 2.754, 10.903], [1.71, 0.561, 5.248], [4.249, 3.136, 9.486], [4.8, 6.927, 15.128], [3.375, 7.465, 6.206], [9.518, 6.581, 5.628], [7.119, 0.931, 11.391], [7.717, 8.217, 6.302], [4.213, 5.771, 9.586], [3.365, 7.484, 7.831], [2.111, 4.739, 6.351], [10.853, 6.74, 12.104], [8.258, 4.146, 8.813], [6.875, 0.624, 7.362], [3.033, 4.495, 7.647], [9.944, 7.774, 7.916], [9.623, 9.98, 16.122], [0.11, 3.22, 11.792], [5.924, 9.937, 6.814], [8.842, 2.826, 8.061], [9.663, 9.366, 9.975], [4.935, 7.755, 5.751], [0.576, 4.932, 6.85], [10.242, 9.147, 5.722], [10.387, 6.925, 10.531], [8.404, 10.311, 9.79], [5.764, 2.671, 9.453], [5.98, 1.523, 8.355], [10.611, 7.985, 13.063], [6.022, 0.109, 14.152], [8.975, 4.438, 10.202], [9.534, 7.246, 15.53], [1.67, 0.915, 8.578], [10.326, 1.927, 6.091], [8.086, 10.448, 8.208], [2.028, 4.09, 10.142], [1.917, 6.259, 12.283], [7.56, 0.465, 17.99], [10.918, 1.189, 17.768], [2.224, 4.624, 23.539], [4.317, 1.753, 15.813], [9.229, 6.069, 22.009], [7.07, 0.81, 12.996], [9.013, 8.081, 18.171], [9.462, 10.06, 18.125], [2.153, 6.487, 19.885], [1.918, 0.915, 19.926], [7.472, 2.233, 21.533], [10.978, 2.428, 19.456], [2.217, 2.18, 23.476], [7.27, 5.725, 17.391], [3.972, 3.476, 23.115], [6.369, 8.529, 17.428], [7.474, 3.483, 23.12], [7.258, 6.564, 14.523], [5.727, 9.874, 23.536], [4.137, 3.003, 19.043], [10.971, 7.476, 21.518], [2.265, 10.266, 18.361], [9.321, 0.843, 19.87], [3.764, 7.041, 17.392], [10.981, 8.754, 14.98], [7.546, 1.917, 19.446], [7.477, 10.203, 21.722], [9.23, 9.881, 23.534], [7.494, 5.131, 19.289], [3.977, 4.947, 21.724], [3.723, 1.236, 17.863], [7.826, 7.465, 16.678], [10.973, 10.202, 21.712], [2.128, 3.36, 19.106], [3.972, 2.226, 21.528], [1.84, 9.544, 16.493], [5.727, 0.817, 22.014], [10.977, 8.73, 23.102], [2.224, 0.814, 22.001], [10.966, 2.23, 21.522], [6.286, 3.515, 19.37], [5.188, 7.272, 12.64], [8.981, 3.375, 19.113], [9.225, 2.188, 23.485], [5.727, 6.065, 22.012], [10.994, 4.762, 15.098], [3.978, 8.728, 23.106], [7.487, 7.481, 21.527], [3.98, 7.474, 21.523], [3.979, 10.199, 21.715], [5.721, 4.626, 23.544], [5.694, 0.958, 19.764], [5.917, 6.282, 19.903], [2.226, 7.433, 23.471], [4.88, 3.215, 17.067], [5.511, 10.17, 18.069], [10.814, 7.087, 19.218], [9.236, 7.437, 23.484], [7.476, 4.954, 21.73], [3.907, 9.14, 18.882], [9.225, 0.821, 22.007], [2.226, 6.06, 22.005], [4.025, 6.917, 19.337], [5.72, 2.183, 23.489], [9.242, 6.021, 19.888], [5.732, 7.434, 23.482], [9.226, 4.631, 23.54], [10.976, 4.948, 21.72], [4.156, 4.97, 18.666], [7.482, 8.731, 23.112], [10.972, 3.477, 23.111], [2.228, 9.874, 23.526], [3.498, 8.398, 15.945], [2.515, 0.399, 13.294], [3.273, 7.815, 12.595], [10.493, 1.72, 15.49], [2.766, 8.958, 14.072], [2.822, 4.07, 13.726], [0.686, 9.07, 18.938], [2.698, 9.573, 11.641], [4.539, 0.568, 13.719], [2.491, 2.005, 14.912], [4.604, 5.285, 16.717], [6.408, 1.247, 15.285], [2.788, 4.837, 15.99], [4.631, 10.181, 16.222], [0.715, 5.974, 17.578], [0.646, 0.154, 14.026], [9.102, 5.416, 14.62], [6.929, 2.952, 14.161], [4.934, 3.459, 14.425], [8.471, 3.572, 15.168]]}, "run_times": ["melt and quench of 2 cells with the learned potential PET-MAD, 64 runs (164 atoms): 1,986 to 5,424 s each on 4 vCPUs (AMD EPYC, Intel Xeon).", "r²SCAN relaxation, 128 runs (164 atoms): 110 to 802 s each on 16 vCPUs (AMD EPYC, Intel Xeon).", "HSE06 single point, 4 runs (164 atoms): 373 to 626 s each on 16 vCPUs (AMD EPYC, Intel Xeon)."]}